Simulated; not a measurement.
{"formula": "Rb2GeSi3O9", "space_group": "P6_3/m", "property": "effective masses", "method": {"name": "r²SCAN without spin–orbit coupling or phonons, as the bare bands' conductivity masses, averaged over each edge's carriers at 300 K", "program": "The DFT code and BoltzTraP2 26.3.1", "known_error": "In our tests against HSE06 with spin–orbit coupling, r²SCAN's mean masses were 8% off for the electrons of 12 semiconductors and 13% off for the holes of nine, which were mostly too light."}, "notes": ["A carrier's mass is the harmonic mean over directions.", "The distance to the next band is the least at one k-point, among the states within 0.1 eV of the edge.", "The remaining notes are on the crystal's structure and ground state.", "The gap in r²SCAN is typically 20 to 30% too narrow, by our tests."], "structure": {"cell": {"a": 6.828, "c": 9.753}, "sites": [["Rb", "4f", "1/3", "2/3", 0.0595], ["Ge", "2b", 0, 0, 0], ["Si", "6h", 0.3728, 0.1392, 0.25], ["O", "6h", 0.4988, 0.4175, 0.25], ["O", "12i", 0.034, 0.7919, 0.6092]], "relaxed_in": "r²SCAN", "starting_structure": "a calculated one from the Materials Cloud three-dimensional crystals database, as copied in the data set Massive Atomic Diversity"}, "values": {"electron_mass_mₑ": 0.46, "electron_masses_by_direction_mₑ": {"in the ab plane": 0.49, "along c": 0.4}, "electron_density_of_states_mass_mₑ": 0.45, "effective_density_of_conduction_states_at_300_K_per_cm3": 7.7e+18, "conduction_bottom_at": "Γ", "distance_to_the_next_conduction_band_eV": 1.77, "hole_mass_mₑ": 2.9, "hole_masses_by_direction_mₑ": {"in the ab plane": 3.9, "along c": 1.9}, "hole_density_of_states_mass_mₑ": 5.9, "effective_density_of_valence_states_at_300_K_per_cm3": 3.6e+20, "valence_top_at": "M", "distance_to_the_next_valence_band_eV": 0.0}, "ground_state": {"method": "r²SCAN", "program": "dft", "energy_above_hull_meV_per_atom": 0, "magnetic_order": "none"}, "run_times": {"this_property": ["r²SCAN single point with band energies, 5 runs (30 atoms, 48 k-points): from 9 s (bands at 24 k-points) to 35 s (bands at 163 k-points) on 16 vCPUs (AMD EPYC), summing to 2.1 min.", "BoltzTraP2, band interpolation and Boltzmann transport (30 atoms, 7 bands, 281 irreducible k-points): 8 s on 4 vCPUs (AMD EPYC).", "Together these used 35 vCPU-minutes."]}}